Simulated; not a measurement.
{"formula": "Rb4BrClF2", "space_group": "Imma", "property": "refractive index and optical absorption", "method": {"name": "r²SCAN+rVV10 by independent particles, moved to HSE06's gap, without excitons, local fields, phonons or spin–orbit coupling", "program": "dft", "known_error": "In our tests on 54 crystals with direct gaps over 1.2 eV, it missed the refractive index measured below the gap by 3% on average, while Abbe numbers were about a quarter too high, and absorption near the edge was often only half the measured."}, "notes": ["The onsets rest on HSE06's gap, which is too narrow in such halides, and leave out excitons, which lower a real edge and so take back part of that error. In our tests on five, that gap lay from 1.5 eV under the measured edge of absorption to 0.3 above it.", "The remaining notes are on the crystal's structure and ground state.", "The gap of a halide in r²SCAN+rVV10 is typically 25 to 35% too narrow, by our tests."], "caution": "Some of these results are doubtful; see the notes after them.", "values": {"refractive_index_at_long_wavelengths": 1.55, "electronic_permittivity": 2.39, "refractive_index_at_589_nm": 1.56, "birefringence_at_long_wavelengths": 0.004, "birefringence_at_589_nm": 0.004, "abbe_number": 52, "onset_of_direct_absorption_at_1_per_μm_eV": 5.97, "onset_above_band_gap_eV": 0.21, "onset_of_direct_absorption_at_10_per_μm_eV": 7.13, "direct_absorption_at_589_nm_per_μm": 0, "efficiency_of_an_ideal_solar_cell_0.5_μm_thick_by_direct_absorption_percent": 0.0}, "structure": {"cell": {"a": 8.641, "b": 8.67, "c": 12.242}, "sites": [["Rb", "8h", 0, 0.0358, 0.7361], ["Rb", "8i", 0.2228, 0.25, 0.5177], ["Br", "4c", 0.25, 0.25, 0.25], ["Cl", "4a", 0, 0, 0], ["F", "4b", 0, 0, 0.5], ["F", "4d", 0.25, 0.25, 0.75]], "relaxed_in": "r²SCAN+rVV10", "starting_structure": "a calculated one from the Alexandria database"}, "ground_state": {"method": "r²SCAN+rVV10", "program": "dft", "energy_above_hull_meV_per_atom": 49, "magnetic_order": "none"}, "notes_on_the_results": {"notes": ["Every transition is moved up by 0.75 eV, which makes the least direct gap 5.76 eV, as in HSE06. That is also its band gap.", "The transition across r²SCAN+rVV10's least direct gap, at Γ, is weak: its Kane energy 2|p|²/m is 0.78 eV, as a mean over polarisations (2.4 along a, 0.00 along b and 0.00 along c). The first transition at that point whose mean Kane energy is 1 eV or more lies 0.31 eV higher.", "Some polarisation reaches 1 per μm at 5.80 eV, and at 6.08 eV all of them do, a spread of 0.28 eV. By axis, it is first reached at 5.80 eV along a, 6.08 eV along b and 5.97 eV along c.", "Up to 13 eV, the mean ε₂, smoothed by 0.1 eV, has peaks of 2.7 at 9.0 eV and 2.9 at 11.6 eV.", "Spin–orbit coupling, which is left out, narrows the band gap by 0.07 eV, and may move the onsets by as much."]}, "run_times": {"this_property": ["HSE06 single point with band energies (16 atoms, 16 k-points, bands at 3 k-points): 16 s on 16 vCPUs (Intel Xeon).", "r²SCAN+rVV10 single point with independent-particle optics (16 atoms, 48 k-points, 146 bands, k·p interpolation between the k-points): 1.8 min on 4 vCPUs (Intel Xeon).", "r²SCAN+rVV10 single point with independent-particle optics (16 atoms, 48 k-points, 1 k-point for the optics, 45 empty bands): 64 s on 4 vCPUs (Intel Xeon).", "Together these used 16 vCPU-minutes."]}}